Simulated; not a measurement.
{"formula": "Ba2ZnGeO", "space_group": "P2_1/m", "property": "refractive index and optical absorption", "method": {"name": "r²SCAN+rVV10 by independent particles, moved to HSE06's gap, without excitons, local fields, phonons or spin–orbit coupling", "program": "dft", "known_error": "In our tests on 54 crystals with direct gaps over 1.2 eV, it missed the refractive index measured below the gap by 3% on average, while Abbe numbers were about a quarter too high, and absorption near the edge was often only half the measured."}, "notes": ["Coordinates of k are in the reciprocal axes of the conventional cell.", "The remaining notes are on the crystal's structure and ground state.", "The gap of an oxide of Zn, Cd, In or tetravalent Sn in r²SCAN+rVV10 is often half the real one."], "values": {"refractive_index_at_long_wavelengths": 3.42, "electronic_permittivity": 11.7, "refractive_index_at_589_nm": 3.02, "refractive_index_at_589_nm_by_polarisation": {"along b": 3.03, "nearly perpendicular to the ab plane": 2.99, "at 6° from a": 3.09}, "birefringence_at_long_wavelengths": 1.083, "birefringence_at_589_nm": 0.102, "abbe_number": null, "onset_of_direct_absorption_at_1_per_μm_eV": 0.76, "onset_above_band_gap_eV": 0.15, "onset_of_direct_absorption_at_10_per_μm_eV": 1.14, "direct_absorption_at_589_nm_per_μm": 27, "efficiency_of_an_ideal_solar_cell_0.5_μm_thick_by_direct_absorption_percent": 17.9}, "structure": {"cell": {"a": 7.112, "b": 4.268, "c": 8.942, "beta": 108.22}, "sites": [["Ba", "2e", 0.1951, 0.25, 0.3864], ["Ba", "2e", 0.2118, 0.25, 0.9636], ["Zn", "2e", 0.5296, 0.25, 0.7511], ["Ge", "2e", 0.653, 0.25, 0.2947], ["O", "2e", 0.8272, 0.25, 0.8352]], "relaxed_in": "r²SCAN+rVV10", "starting_structure": "a calculated one from the Alexandria database"}, "ground_state": {"method": "r²SCAN+rVV10", "program": "dft", "energy_above_hull_meV_per_atom": 92, "magnetic_order": "none"}, "notes_on_the_results": {"notes": ["Every transition is moved up by 0.31 eV, which makes the least direct gap 0.67 eV, as in HSE06. The band gap in HSE06 is 0.61 eV, and without phonons nothing is absorbed between the two.", "The transition across r²SCAN+rVV10's least direct gap, at a point near k = (0.07, 0, 0), is weak: its Kane energy 2|p|²/m is 0.06 eV, as a mean over polarisations. The first transition at that point whose mean Kane energy is 1 eV or more lies 0.26 eV higher.", "Some polarisation reaches 1 per μm at 0.69 eV, and at 1.18 eV all of them do, a spread of 0.49 eV. The first polarisation lies along b and the last at 4° from a, 90° apart.", "Up to 8 eV, the mean ε₂, smoothed by 0.1 eV, has peaks of 9.8 at 1.3 eV, 8.1 at 2.6 eV, 8.0 at 4.0 eV and 6.7 at 4.8 eV.", "Light of 589 nm lies above the direct gap, so the index there is the real part of a complex one, which we haven't tested and which can change fast with the wavelength. The mean index doesn't rise from 656 nm to 486, where it is 3.27 and 2.97, so it has no Abbe number.", "Sunlight (AM1.5G) offers 61.9 mA/cm² above the band gap of 0.61 eV, of which a film 500 nm thick on a mirror, with no reflection at its front, absorbs 57.7 by direct transitions. With only the radiative loss of a perfect absorber with that gap, a film's efficiency would be 17.9%.", "The onsets share the error of HSE06's gap. In our tests on 27 semiconductors to which it gave under 1 eV, HSE06 missed the measured gap by 0.2 eV on average."]}, "run_times": {"this_property": ["HSE06 single point with band energies (10 atoms, 70 k-points, bands at 9 k-points): 26 s on 16 vCPUs (AMD EPYC).", "r²SCAN+rVV10 single point with independent-particle optics (10 atoms, 120 k-points, 119 bands, k·p interpolation between the k-points): 61 s on 4 vCPUs (AMD EPYC).", "r²SCAN+rVV10 single point with independent-particle optics (10 atoms, 120 k-points, 1 k-point for the optics, 34 empty bands): 36 s on 4 vCPUs (AMD EPYC).", "Together these used 13 vCPU-minutes."]}}